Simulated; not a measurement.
{"formula": "Y2Co3CuGe4", "space_group": "P-4m2", "property": "magnetocrystalline anisotropy and orbital moments", "method": {"name": "r²SCAN with spin–orbit coupling, in the projected form, by second variation, summed by tetrahedra", "program": "dft", "known_error": "On 20 ferromagnetic metals in our tests, given their measured structures and orders, it had the measured easy direction for 16 and the anisotropy constant within a factor of two for 10, but another order can reverse its sign. r²SCAN has no unique form for spins that can tilt. On 60 random magnets with small cells, in the DFT code but with smearing, older PAW data and coarser k-meshes, the spin–orbit part in its multicollinear form, which we trust less, differed from the projected form's by a median of 21%, and had the other sign for 6. In the projected form, second variation came within 10% of self-consistent runs for 56 of the 58 of those that had both."}, "notes": ["The anisotropy is for 0 K, and includes the dipolar energy. We haven't tested the orbital moments against measurements.", "The remaining notes are on the crystal's structure and ground state.", "r²SCAN puts the magnetic metals Cr, Fe and Co too low in energy beside many of their compounds, so one that has been made can seem unstable, most of all where that element is among its competing phases.", "r²SCAN can give a metal moments that are too large, or that the real one lacks, and can choose the wrong order."], "values": {"anisotropy_constant_MJ_per_m3": -0.11, "anisotropy_energy_meV_per_magnetic_atom": -0.11, "easy_plane_at_right_angles_to": "c", "direction_is_clear_of_the_k_point_error": true, "orbital_moments_μB": {"spins along c": {"Co1": 0.082}, "spins along a": {"Co1": 0.083}}}, "structure": {"cell": {"a": 4.058, "c": 9.685}, "sites": [["Y", "2g", 0, 0.5, 0.2543], ["Co", "1a", 0, 0, 0], ["Co", "2g", 0, 0.5, 0.6212], ["Cu", "1b", 0.5, 0.5, 0], ["Ge", "1c", 0.5, 0.5, 0.5], ["Ge", "1d", 0, 0, 0.5], ["Ge", "2g", 0, 0.5, 0.8587]], "relaxed_in": "r²SCAN", "starting_structure": "a calculated one from the Alexandria database"}, "ground_state": {"method": "r²SCAN", "program": "dft", "energy_above_hull_meV_per_atom": 59, "magnetic_order": "antiferromagnetic"}, "notes_on_the_results": {"notes": ["In the calculated order, spins are opposed in all of the Co1–Co1 pairs at 4.06 Å and in none at 5.74 Å. An element's sites are numbered as they come in the structure. The real crystal's pattern can be another.", "Spin–orbit coupling is added to the collinear state by second variation. In r²SCAN the spin moments within atomic spheres are Co1 ±1.60 μB.", "The spins lie in the plane at right angles to c. Along c they cost 0.114 meV per magnetic atom more, so K = −0.114 MJ/m³, to within about 0.014 from the k-points and how they are summed.", "In meV per magnetic atom, the energy along a less that along c is made of −0.133 from spin–orbit coupling in second variation with smearing, +0.017 from removing the smearing and +0.002 from the dipolar fields between the atoms (without a sample's shape). Half the change in each element's spin–orbit energy is Y −0.002, Co −0.108, Cu −0.012, Ge −0.007. That splits what two elements cause together equally between them, and would add up to the first part if second order were exact.", "Orbital moments are means over a site's atoms, projected on orthogonalised (Löwdin) atomic orbitals, in second variation, and positive where parallel to the atom's spin.", "The dipolar part is summed over the spin density of the run without spin–orbit coupling. It leaves out each atom's field on itself, taking an atom to be all the points that lie nearest to it. With touching spheres as the atoms, it would be +0.001 meV per magnetic atom, in place of +0.002.", "In its projected form, r²SCAN sees the spin density only along the direction that is being tested, so a tilt of the spins away from that direction has no exchange field.", "The finest k-mesh has 1,024 points. The directions' energies are summed on it by tetrahedra, which have no smearing but converge more slowly with the k-mesh. The density, the spin and orbital moments and the elements' shares have a Gaussian smearing of 0.1 eV. The PAW data and the cutoff, of 561 eV, are the defaults of the DFT code."]}, "run_times": {"this_property": ["r²SCAN single point (20 atoms, 128 k-points, spin-polarised): 45 s on 8 vCPUs (Intel Xeon).", "NumPy and SciPy, dipolar sum over the spin density: 11 s on 8 vCPUs (Intel Xeon).", "r²SCAN single point with force-theorem magnetic anisotropy, continued from the converged state, 2 runs (20 atoms, 128 k-points, spin-polarised): 1.9 min and 5.2 min (1,024-point k-mesh for the non-self-consistent bands) on 8 vCPUs (Intel Xeon).", "Together these used 64 vCPU-minutes."]}}